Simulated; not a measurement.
{"formula": "YScRuRh", "space_group": "F-43m", "property": "orbital make-up of the electronic states", "method": {"name": "r²SCAN, with Löwdin's projections of the states", "program": "our DFT code", "known_error": "In our tests on 61 crystals, our DFT code and VASP agreed within 0.05 eV on a centre and 1 point on a share nine times in ten, but another choice of orbitals often changes a share by 10 to 60% of itself, and typically moves a centre by 0.1 eV, or by 0.3 for an early metal's d and 0.7 for a metal's p."}, "notes": ["Our DFT code projects the states on free atoms' orbitals, made orthogonal by Löwdin's method, and our own script averages over energy, so counts and shares are approximate.", "A shell's centre is the mean energy of the middle 80% of its filled states, over all its element's atoms, and its marks are the means around their 10% and 90% points. Its count includes its share of the bonds, so a formally empty shell has one too.", "Energies are from the Fermi level, and states are counted down to −12 eV, or −17 for Y 4d and Sc 3d. A shell may have gaps between its marks, so its centre is a mean and needn't be a level. Weight in a distant band can pull a mark far out, and the centre too.", "Densities of states are of both spins, and are converged to about 5%, except beside narrow peaks and in dips. Those at the Fermi level are averaged over about 0.1 eV, so beside a steep edge they take in its tail.", "The rest of the states lies in shells that aren't named, such as most elements' outer s, or in no orbital, as between the atoms. Most metals' empty p shells aren't projected on, so their neighbours' counts and shares take in part of that weight.", "The d shells of Y and Sc are wide enough to take in part of the neighbours' states, so their weight in the filled states and at the Fermi level can be too high."], "structure": {"cell": {"a": 6.603}, "sites": [["Y", "4a", 0, 0, 0], ["Sc", "4b", 0.5, 0.5, 0.5], ["Ru", "4c", 0.25, 0.25, 0.25], ["Rh", "4d", 0.75, 0.75, 0.75]], "relaxed_in": "r²SCAN", "starting_structure": "a calculated one from the Alexandria database"}, "values": {"filled_shells": {"Y 4d": {"electrons_per_atom": 2.1, "centre_eV": -2.31, "lower_mark_eV": -3.6, "upper_mark_eV": -0.6}, "Sc 3d": {"electrons_per_atom": 1.7, "centre_eV": -1.94, "lower_mark_eV": -3.4, "upper_mark_eV": -0.5}, "Ru 4d": {"electrons_per_atom": 7.6, "centre_eV": -1.65, "lower_mark_eV": -3.1, "upper_mark_eV": -0.8}, "Rh 4d": {"electrons_per_atom": 8.4, "centre_eV": -2.45, "lower_mark_eV": -3.4, "upper_mark_eV": -1.1}}, "states_at_the_fermi_level_per_eV_per_atom": 0.46, "mean_states_per_eV_per_atom_in_ranges_from_the_fermi_level": {"−1.5 to 0 eV": 1.29, "−0.3 to 0 eV": 0.49, "0 to 0.3 eV": 0.4, "0 to 1.5 eV": 0.43}, "shares_at_the_fermi_level_percent": {"Ru 4d": 24, "Y 4d": 19, "Sc 3d": 18, "Rh 4d": 14, "the rest": 25}, "states_at_the_fermi_level_per_eV_per_atom_of_its_element": {"Y 4d": 0.34, "Sc 3d": 0.32, "Ru 4d": 0.44, "Rh 4d": 0.26}}, "ground_state": {"method": "r²SCAN", "program": "our DFT code", "energy_above_hull_meV_per_atom": 40, "magnetic_order": "none"}, "notes_on_the_results": {"notes": ["Within 1.5 eV of the Fermi level the density of states, per eV and atom and averaged over about 0.1 eV, is highest (2.69) at −1.30 eV. It stays above half of that from −1.63 to −0.83 eV, which reaches beyond those 1.5 eV. Within 1.5 eV of the Fermi level it is lowest (0.25) at +0.55 eV."]}, "run_times": {"this_property": ["Our DFT code, r²SCAN single point with density of states (4 atoms, 9×9×9 k-mesh, 17×17×17 k-mesh for the density of states): 30 s on 4 vCPUs (Intel Xeon)."]}}